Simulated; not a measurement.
{"formula": "K6TeO6", "space_group": "R-3", "property": "band gap", "method": {"name": "HSE06, without phonons or spin–orbit coupling, but for the values that name the coupling", "program": "dft", "known_error": "In our tests on 150 semiconductors to which it gave 1 to 4 eV, HSE06 missed the measured gap by 0.3 eV on average, and was up to about 1 eV too narrow in ionic ones."}, "notes": ["The change that spin–orbit coupling makes to the gap is from HSE06 made self-consistent with it.", "Coordinates of k are in the reciprocal axes of the conventional cell."], "values": {"band_gap_eV": 3.35, "gap_type": "indirect, but nearly direct", "valence_top_at": "zone-boundary point k = (0, 1, 0.5)", "conduction_bottom_at": "Γ", "least_direct_gap_eV": 3.38, "least_direct_gap_at": "Γ", "band_gap_with_spin_orbit_eV": 3.36, "least_direct_gap_with_spin_orbit_eV": 3.37}, "structure": {"cell": {"a": 10.014, "c": 7.971}, "sites": [["K", "18f", 0.0476, 0.2601, 0.6613], ["Te", "3a", 0, 0, 0], ["O", "18f", 0.0342, 0.1756, 0.1435]], "relaxed_in": "r²SCAN", "starting_structure": "a calculated one, made by putting other elements into a structure from the Materials Project or the Crystallography Open Database and relaxing it with the learned potential PET-OMat"}, "ground_state": {"method": "r²SCAN", "program": "dft", "energy_above_hull_meV_per_atom": 7, "band_gap_eV": 2.35, "band_gap_with_spin_orbit_eV": 2.35, "magnetic_order": "none"}, "notes_on_the_results": {"notes": ["The remaining notes are on the crystal's structure and ground state.", "The crystal lies 7 meV per atom above another structure of this formula, one built by analogy with a form of K₄Na₂TeO₆, in space group P2_1/c."]}, "run_times": {"this_property": ["HSE06 single point with band energies, 2 runs (13 atoms): 11 s (3×3×3 k-mesh, bands at 1 k-point) and 29 s (54 k-points, bands at 3 k-points) on 16 vCPUs (Intel Xeon).", "HSE06+SOC single point with band energies (13 atoms, 3×3×3 k-mesh, bands at 1 k-point): 62 s on 16 vCPUs (Intel Xeon).", "Together these used 27 vCPU-minutes."]}}